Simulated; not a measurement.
{"formula": "Ti3AuGa2", "space_group": "P4/mmm", "property": "Mössbauer parameters", "of": {"nucleus": "197Au"}, "method": {"name": "r²SCAN", "program": "dft", "known_error": "Those of linear gold(I) were 11 to 38% too small, and those of square-planar gold(III) up to 1.9 mm/s off, most of all where the measured one is near zero. These runs use the DFT code's usual PAW data, as the ground state did."}, "notes": ["The hyperfine field rests on the calculated magnetic order, leaves out its orbital and dipolar parts, which can be as large, and isn't given as a value. It has hardly been tested at this nucleus, and may be several times off.", "Spin–orbit coupling is left out, which can move the gradients at and beside Au. In our tests it moved some heavy elements' by next to nothing, and Bi's in Bi₂Se₃ by over half.", "The gradients are those of the magnetic state, whose order, uneven filling of the orbitals or slight distortion can give a site a gradient or an asymmetry that the structure's symmetry forbids.", "The line was fitted to shifts from −1.47 to +2.45 mm/s, so one outside that range may be further off.", "The remaining notes are on the crystal's structure and ground state.", "r²SCAN can give a metal moments that are too large, or that the real one lacks, and can choose the wrong order."], "caution": "The crystal's structure or ground state is in some doubt; see the notes after the results.", "structure": {"cell": {"a": 2.841, "c": 11.819}, "sites": [["Ti", "1a", 0, 0, 0], ["Ti", "2g", 0, 0, 0.3266], ["Au", "1d", 0.5, 0.5, 0.5], ["Ga", "2h", 0.5, 0.5, 0.1643]], "relaxed_in": "r²SCAN", "starting_structure": "a calculated one from the Alexandria database"}, "values": {"sites": {"Au": {"isomer_shift_mm_per_s": null, "quadrupole_splitting_mm_per_s": -1.79, "Vzz_1e21_V_per_m2": -16.9, "asymmetry": 0.01, "Vzz_axis": "along c", "contact_hyperfine_field_T": null}}}, "ground_state": {"method": "r²SCAN", "program": "dft", "energy_above_hull_meV_per_atom": 17, "magnetic_order": "antiferromagnetic"}, "notes_on_the_results": {"notes": ["The parameters are for atoms at rest. Velocities are for the γ ray of 77.3 keV. The splitting has the sign of eQVzz, for the ground level's tabulated quadrupole moment Q of +547 mb (Stone, IAEA, INDC(NDS)-0833, 2021).", "At Au the isomer shift comes out as +4.16 mm/s.", "At Au, a coarser mesh of k-points changes the quadrupole splitting by 0.10 mm/s.", "At Au the calculation gives a contact hyperfine field of zero.", "By Löwdin's projections in the DFT code, Au's d orbitals hold 9.57 electrons, and dxy + dx²−y² − (dxz + dyz)/2 − dz² is +0.03, with z along the axis of Vzz. These counts move charge from anions to cations, so they compare only between sites with like neighbours, and to about 0.03 electron. A positive imbalance makes Vzz more positive, but uneven p orbitals, which aren't counted, often outweigh it.", "The isomer shift is against a source in Pt, from the density at the nucleus by a straight line that is fitted to the measured shifts of 12 sites. It misses those by nearly a fifth of their range, so the shift isn't given as a value.", "The remaining notes are on the crystal's structure and ground state.", "In its magnetic order, a distortion shifts atoms by up to 0.02 Å, which is averaged out in the structure that is given."]}, "run_times": {"this_property": ["r²SCAN single point with electric field gradients (24 atoms, 480 k-points, spin-polarised): 2.4 min on 16 vCPUs (Intel Xeon).", "r²SCAN single point with electric field gradients on a coarser k-mesh as a check (24 atoms, 264 k-points, spin-polarised): 83 s on 16 vCPUs (Intel Xeon).", "r²SCAN single point (24 atoms, 288 k-points, spin-polarised): 95 s on 16 vCPUs (AMD EPYC).", "Together these used 85 vCPU-minutes."]}}